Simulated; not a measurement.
{"formula": "PtSiS", "space_group": "P2_13", "property": "band gap", "method": {"name": "HSE06, without phonons or spin–orbit coupling, but for the values that name the coupling", "program": "dft", "known_error": "In our tests on nine compounds of Pd, Pt or Ir without moments, none an oxide, fluoride or chloride, HSE06 missed the measured gap by 0.3 eV on average, either way."}, "notes": ["HSE06's band edges were sought on its k-mesh, at points where the ground state's bands lie at or near their edges, and where its own levels pointed to a narrower gap. So a place that symmetry doesn't fix is usually taken from those bands, and is only rough.", "The change that spin–orbit coupling makes to the gap is from HSE06 made self-consistent with it.", "Coordinates of k are in the reciprocal axes of the conventional cell."], "structure": {"cell": {"a": 5.808}, "sites": [["Pt", "4a", 0.2597, 0.2597, 0.2597], ["Si", "4a", 0.8574, 0.8574, 0.8574], ["S", "4a", 0.6374, 0.6374, 0.6374]], "relaxed_in": "r²SCAN", "starting_structure": "a guess, made by putting other elements into another crystal's structure, and relaxing or resizing it with learned potentials"}, "values": {"band_gap_eV": 1.95, "gap_type": "indirect", "valence_top_at": "near k = (0.4, 0.4, 0)", "conduction_bottom_at": "near k = (0.3, 0, 0)", "least_direct_gap_eV": 2.21, "least_direct_gap_at": "near k = (0.37, 0.32, 0)", "band_gap_with_spin_orbit_eV": 1.96, "least_direct_gap_with_spin_orbit_eV": 2.16}, "ground_state": {"method": "r²SCAN", "program": "dft", "energy_above_hull_meV_per_atom": 36, "band_gap_eV": 1.58, "band_gap_with_spin_orbit_eV": 1.58, "magnetic_order": "none"}, "notes_on_the_results": {"notes": ["The remaining notes are on the crystal's structure and ground state.", "The crystal lies 36 meV per atom above another structure of this formula, one built by analogy with a form of PtGeS, in space group Pca2_1."]}, "run_times": {"this_property": ["HSE06 single point with band energies, 2 runs (12 atoms): 13 s (3×3×3 k-mesh, bands at 3 k-points) and 18 s (54 k-points, bands at 6 k-points) on 16 vCPUs (AMD EPYC).", "HSE06+SOC single point with band energies (12 atoms, 3×3×3 k-mesh, bands at 3 k-points): 58 s on 16 vCPUs (AMD EPYC).", "Together these used 24 vCPU-minutes."]}}